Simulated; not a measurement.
{"formula": "RbTi2Br6", "space_group": "C2/m", "property": "effective masses", "method": {"name": "r²SCAN+U+rVV10 without spin–orbit coupling or phonons, as the bare bands' conductivity masses, averaged over each edge's carriers at 300 K", "program": "The DFT code and BoltzTraP2 26.3.1"}, "notes": ["A carrier's mass is the harmonic mean over directions.", "The distance to the next band is the least at one k-point, among the states within 0.1 eV of the edge.", "A density-of-states mass is that of one band with both spins which would hold as many carriers.", "The moments are held in their order, which a real crystal may have lost at 300 K. Another order, even of nearly the same energy, can halve or double a heavy mass.", "Values are capped at 50 mₑ. A heavier mass is only rough, and the interpolation's noise can make it far too light.", "These masses can depend strongly on the U, and with the same U two codes differed by a quarter in one of our tests. Real carriers in such a crystal may hop as small polarons, which are left out.", "Coordinates of k are in the reciprocal axes of the conventional cell.", "The remaining notes are on the crystal's structure and ground state.", "In our tests on five chlorides and bromides, the gap in r²SCAN with a U was up to 1.5 eV too narrow.", "r²SCAN+U+rVV10 can choose the wrong magnetic order, or give one to a crystal that really has none.", "With a U, an order of the d orbitals can distort a crystal far more than it really does."], "caution": "Some of these results are doubtful; see the notes after them.", "structure": {"cell": {"a": 6.759, "b": 11.448, "c": 7.827, "beta": 90.95}, "sites": [["Rb", "2a", 0, 0, 0], ["Ti", "4h", 0, 0.3413, 0.5], ["Br", "4i", 0.3695, 0, 0.71], ["Br", "8j", 0.1695, 0.1751, 0.3133]], "relaxed_in": "r²SCAN+U+rVV10 (U = 1.4 eV on Ti)", "starting_structure": "a calculated one from the Alexandria database"}, "values": {"electron_mass_mₑ": 4.2, "electron_masses_by_direction_mₑ": {"along b": 2.8, "along a": 2.9, "along c": "over 50"}, "electron_density_of_states_mass_mₑ": 3.1, "effective_density_of_conduction_states_at_300_K_per_cm3": 1.3e+20, "conduction_bottom_at": "zone-boundary point k = (0, 0, 0.5)", "distance_to_the_next_conduction_band_of_its_spin_eV": 0.89, "distance_to_the_conduction_bottom_of_the_other_spin_eV": 1.69, "hole_mass_mₑ": 3.9, "hole_masses_by_direction_mₑ": {"along b": 1.9, "along a": 4.4, "normal to the ab plane": "over 50"}, "hole_density_of_states_mass_mₑ": 6.1, "effective_density_of_valence_states_at_300_K_per_cm3": 3.7e+20, "valence_top_at": "zone-boundary point k = (0.5, 0.5, 0)", "distance_to_the_next_valence_band_of_its_spin_eV": 0.44, "distance_to_the_valence_top_of_the_other_spin_eV": 2.07}, "ground_state": {"method": "r²SCAN+U+rVV10", "program": "dft", "energy_above_hull_meV_per_atom": 37, "magnetic_order": "ferromagnetic", "kind_of_order_is_decided_in_this_method": false}, "notes_on_the_results": {"notes": ["Electrons, whose edge lies at the zone-boundary point k = (0, 0, 0.5): 2.77 mₑ along b, 2.93 along a and 210 along c, with a harmonic mean of 4.24. Their density-of-states mass, that of one band with both spins which would hold as many carriers as all their valleys do, is 3.06 mₑ. At the edge's own wavevector, the next band of its spin lies 1.15 eV higher. Among the states within 0.1 eV of the edge, that vertical distance falls to about 0.89 eV. The other spin's edge lies about 1.69 eV higher.", "Holes, whose edge lies at the zone-boundary point k = (0.5, 0.5, 0): 1.87 mₑ along b, 4.41 along a and 120 normal to the ab plane, with a harmonic mean of 3.90. Their density-of-states mass, that of one band with both spins which would hold as many carriers as all their valleys do, is 6.07 mₑ. At the edge's own wavevector, the next band of its spin lies 0.72 eV lower. Among the states within 0.1 eV of the edge, that vertical distance falls to about 0.44 eV. The other spin's edge lies about 2.07 eV lower.", "HSE06 puts the valence top at zone-boundary point k = (0, 0, 0.5), so the holes' masses may differ from these.", "The gap of these bands, 0.41 eV, is well under HSE06's, 0.82, but HSE06 can overstate the gaps of such compounds, so either may be the nearer.", "The real crystal may be a metal, without these band edges.", "The remaining notes are on the crystal's structure and ground state.", "The crystal's relaxation began in space group P-31m with 9 atoms in the primitive cell, and didn't keep that symmetry.", "The magnetic order is undecided, since the lowest states are too close to rank with confidence."], "on_the_method": {"known_error": "We have no test on magnets or on bands as narrow as its electrons' and holes', whose masses depend strongly on the functional and the U, and whose real carriers often hop as small polarons."}}, "run_times": {"this_property": ["r²SCAN+U+rVV10 single point with band energies, 5 runs (9 atoms, 144 k-points, spin-polarised): from 17 s to 28 s (both of those: bands at 320 k-points) on 16 vCPUs, summing to 2.0 min.", "BoltzTraP2, band interpolation and Boltzmann transport (9 atoms, 3 bands, 581 irreducible k-points): 4 s on 4 vCPUs (Intel Xeon).", "Together these used 32 vCPU-minutes."]}}